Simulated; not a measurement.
{"formula": "BaCuTeF", "space_group": "P4/nmm", "property": "the gap's shift by zero-point motion and by warming, and its slope", "method": {"name": "the gap with temperature, starting from the crystal as relaxed in r²SCAN", "program": "VASP 6.6.1; our DFT code; the learned potential PET-OMAD; the learned potential PET-MAD; the learned potential PET-OMat", "settings": {"functional": "r2SCAN"}, "run_in": "r²SCAN", "in_general": "Second-order perturbation theory (Allen, Heine and Cardona, non-adiabatic) shifts the ground state's band edges by PBEsol's or r²SCAN's harmonic phonons, corrected for long polar waves. Thermal expansion comes from a learned potential, which relaxes the crystal itself, and its effect from the ground state's method. Anharmonicity, spin–orbit coupling and excitons are omitted. PBE's zero-point shifts mostly lie within 25% of measured ones (Miglio and others, 2020), and slopes are usually too gentle. A run that names no functional takes r²SCAN where the tool allows that for the crystal, and otherwise PBEsol. In our tests on 15 crystals, r²SCAN's zero-point shifts were 40% over measured ones at the median. PBEsol's shifts are ABINIT's or Quantum ESPRESSO 7.5's, with our own pseudopotentials. r²SCAN's are VASP's, from displaced supercells. Our scripts join the sums and work out α, the expansion, supercells' force constants and, outside ABINIT, the longest waves."}, "structure": {"origin_choice": 2, "cell": {"a": 4.422, "c": 9.415}, "sites": [["Ba", "2c", 0.25, 0.25, 0.3433], ["Cu", "2a", 0.75, 0.25, 0], ["Te", "2c", 0.25, 0.25, 0.8401], ["F", "2b", 0.75, 0.25, 0.5]], "relaxed_in": "r²SCAN", "starting_structure": "a calculated one from the Materials Project"}, "values": {"zero-point_shift_of_the_gap_with_r²SCAN's_phonons_in_meV": null, "shift_of_the_gap_at_300_K_from_the_static_crystal's_with_r²SCAN's_phonons_in_meV": null, "change_of_the_gap_with_temperature_near_300_K_with_r²SCAN's_phonons_in_meV/K": null, "change_of_the_gap_with_temperature_near_300_K_at_a_fixed_lattice_with_r²SCAN's_phonons_in_meV/K": null, "zero-point_shift_of_the_gap_at_a_fixed_lattice_with_r²SCAN's_phonons_in_meV": null, "shift_of_the_gap_at_300_K_at_a_fixed_lattice_with_r²SCAN's_phonons_in_meV": null, "band_gap_at_300_K_with_r²SCAN's_phonons_in_eV": null, "Fröhlich_coupling_α_of_the_more_strongly_coupled_carrier_with_r²SCAN's_phonons": null}, "notes_on_the_results": {"notes": ["The gap with temperature, by the non-adiabatic theory of Allen, Heine and Cardona in VASP, with r²SCAN's electrons and harmonic phonons in the ground state's own cell: no result. In r²SCAN it has an imaginary phonon, of 4i meV, away from Γ, so there are no harmonic vibrations to average over. So soft a mode depends on the functional and the meshes, and needn't mean that the crystal distorts. That phonon's wave vector is (0, 0, 0.5), in the reciprocal axes of the printed cell."]}, "run_times": {"this_calculation": ["Our DFT code, r²SCAN single point, 5 runs (8 atoms): from 6 s (128 k-points) to 8 s (196 k-points) on 4 vCPUs (AMD EPYC), summing to 38 s.", "Our DFT code, r²SCAN DFPT permittivity and Born charges with their ground state (8 atoms, 128 k-points, further k-points of its own for the field's response): 32 s on 16 vCPUs (AMD EPYC).", "The learned potential PET-OMAD, relaxation, and quasi-harmonic phonons in supercells (8-atom unit cell): 98 s on 4 vCPUs (AMD EPYC).", "The learned potential PET-MAD, relaxation, and quasi-harmonic phonons in supercells (8-atom unit cell): 1.9 min on 4 vCPUs (AMD EPYC).", "Our DFT code, r²SCAN single point with band energies, 4 runs (8 atoms, 75 k-points, bands at 30 k-points): 7 to 8 s each on 4 vCPUs (AMD EPYC), summing to 30 s.", "The learned potential PET-OMat, relaxation, and quasi-harmonic phonons in supercells (8-atom unit cell): 89 s on 4 vCPUs (AMD EPYC)."]}}